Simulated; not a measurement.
{"material": "β-Ga₂O₃/β-Al₁.₂₅Ga₀.₇₅O₃ on β-Al₀.₇₅Ga₁.₂₅O₃(010)", "family": "junctions of β-Ga₂O₃'s alloys", "design": {"substrate": "beta-Al0.75Ga1.25O3", "face": "010", "first": "beta-Ga2O3", "second": "beta-Al1.25Ga0.75O3"}, "junction": "β-Ga₂O₃/β-Al₁.₂₅Ga₀.₇₅O₃ on β-Al₀.₇₅Ga₁.₂₅O₃(010)", "structure": "β-gallia", "substrate": "β-Al₀.₇₅Ga₁.₂₅O₃", "face": "(010)", "method": {"program": "dft", "version": "0.2.0 for most permittivities and relaxations of superlattices", "settings": "PAW at 520 eV. Each layer is relaxed in r²SCAN as a strained bulk crystal. Its band edges are those of a dielectric-dependent hybrid, which is PBE0 with its share of exact exchange set once to the inverse of the layer's electronic permittivity in r²SCAN. r²SCAN adds the shifts from a finer k-mesh and from spin–orbit coupling. The potentials at the atoms of an r²SCAN superlattice line up the two layers, whose middles are held while the interfaces relax, and the barriers are the mean of its two interfaces'."}, "check_against_measurements": {"summary": "The barrier for electrons was compared with 10 measured junctions of β-(Al,Ga)₂O₃ on β-Ga₂O₃ (Bhuiyan et al., 2020, 2021 and 2023; Wakabayashi et al., 2018), each a valence offset from photoemission plus measured gaps, with up to 52% Al, which was rounded to eighths. Its mean error was 0.07 eV in a value and 0.12 eV in a change between two junctions, but nine of the ten come from one laboratory and are uncertain by 0.15 to 0.2 eV, and four are on (100), which isn't offered here since its calculated value depends by up to 0.2 eV on where the alloy's cell is cut. The barrier for holes, on which the type of alignment rests, failed its check, and the face's effect, alloys with In or more Al, other substrates and the gaps are unchecked.", "properties": {"barrier for electrons": {"bar": "met", "least_change_taken_as_resolved": "0.2 eV"}}, "failed": {"barrier for holes": "an error in a change of 0.133 eV, against a bar of 0.06 and 0.125 for predicting no change"}}, "warnings": "An alloy is one small ordered cell, the interfaces are undoped, and the atoms don't vibrate. Whether a layer could be grown, or would relax its strain, separate or take another structure, is untested.", "definitions": "The barrier for electrons is the second layer's conduction edge less the first's, and that for holes is the first's valence edge less the second's. Of the four methods, the last is the result, and the only one that the check against measurements speaks of. The substrate only sets the lattice in the plane. Strain is positive under tension, against a lattice that in an alloy is interpolated linearly between calculated ones.", "barriers_from_the_first_layer_into_the_second_eV": {"r²SCAN": {"electrons": 1.219, "holes": -0.27}, "HSE06": {"electrons": 1.161, "holes": -0.223}, "dielectric-dependent hybrid": {"electrons": 1.324, "holes": 0.067}, "that hybrid with spin–orbit coupling": {"electrons": 1.324, "holes": 0.067}}, "calculated_alignment": "between straddling and staggered, as one barrier is under 0.1 eV", "layers": [{"material": "β-Ga₂O₃", "is_an_ordered_model_of_an_alloy": false, "strains_along_the_cell_vectors_in_the_plane_percent": [-1.22, -1.37], "principal_strains_in_the_plane_percent": [-1.43, -1.21], "strain_along_the_growth_percent": 0.84, "mean_bonds_A": {"Ga–O": 1.988, "Ga–O in tetrahedra": 1.836}, "electronic_permittivity_r2scan": 3.75, "share_of_exact_exchange": 0.267, "orbitals_of_the_edges_r2scan": {"valence": {"O 2p": 0.985, "Ga 3d": 0.013}, "conduction": {"O 2s": 0.324, "O 2p": 0.011, "Ga 4s": 0.658, "Ga 4p": 0.007}}, "gap_eV": {"r²SCAN": 3.161, "HSE06": 4.311, "dielectric-dependent hybrid": 5.204, "that hybrid with spin–orbit coupling": 5.204}, "structure_before_relaxing_A": {"symbols": ["O", "O", "O", "O", "O", "O", "O", "O", "O", "O", "O", "O", "Ga", "Ga", "Ga", "Ga", "Ga", "Ga", "Ga", "Ga"], "cell": [[5.738, 0.0, 0.0], [-2.903396, 11.732079, 0.0], [0.0, 0.0, 3.063247]], "positions": [[0.15212, 1.935793, 0.0], [2.728206, 2.02965, 0.0], [0.034582, 5.819111, 0.0], [2.800022, 5.912968, 0.0], [0.106397, 9.70243, 0.0], [2.682484, 9.796286, 0.0], [4.25172, 0.046928, 1.531623], [1.558095, 3.83639, 1.531623], [4.134182, 3.930247, 1.531623], [-1.299578, 7.801833, 1.531623], [1.276508, 7.895689, 1.531623], [-1.417117, 11.685151, 1.531623], [2.949113, 3.988907, 0.0], [-0.114509, 7.743172, 0.0], [1.337189, 1.877133, 1.531623], [1.497415, 9.854947, 1.531623], [4.300404, 1.055887, 0.0], [-1.4658, 10.676192, 0.0], [-0.014102, 4.810153, 1.531623], [2.848706, 6.921927, 1.531623]]}, "structure_after_relaxing_A": {"symbols": ["O", "O", "O", "O", "O", "O", "O", "O", "O", "O", "O", "O", "Ga", "Ga", "Ga", "Ga", "Ga", "Ga", "Ga", "Ga"], "cell": [[5.738, 0.0, 0.0], [-2.903396, 11.732079, 0.0], [0.0, 0.0, 3.06445]], "positions": [[0.144521, 1.948609, 0.0], [2.720323, 2.024743, 0.0], [0.021279, 5.822645, 0.0], [2.813325, 5.909434, 0.0], [0.114281, 9.707337, 0.0], [2.690083, 9.783471, 0.0], [4.265023, 0.043394, 1.532225], [1.565979, 3.841297, 1.532225], [4.141781, 3.917431, 1.532225], [-1.307177, 7.814649, 1.532225], [1.268624, 7.890783, 1.532225], [-1.430419, 11.688685, 1.532225], [2.953961, 3.995037, 0.0], [-0.119357, 7.737042, 0.0], [1.332341, 1.871003, 1.532225], [1.502263, 9.861077, 1.532225], [4.296075, 1.054039, 0.0], [-1.461471, 10.67804, 0.0], [-0.009773, 4.812001, 1.532225], [2.844377, 6.920079, 1.532225]]}}, {"material": "β-Al₁.₂₅Ga₀.₇₅O₃", "is_an_ordered_model_of_an_alloy": true, "strains_along_the_cell_vectors_in_the_plane_percent": [0.84, 0.93], "principal_strains_in_the_plane_percent": [0.83, 0.97], "strain_along_the_growth_percent": -0.99, "mean_bonds_A": {"Al–O": 1.934, "Al–O in tetrahedra": 1.787, "Ga–O in tetrahedra": 1.842}, "electronic_permittivity_r2scan": 3.25, "share_of_exact_exchange": 0.307, "orbitals_of_the_edges_r2scan": {"valence": {"O 2p": 0.98, "Al 3p": 0.006, "Ga 4p": 0.006}, "conduction": {"O 2s": 0.302, "O 2p": 0.068, "Al 3s": 0.231, "Al 3p": 0.005, "Ga 4s": 0.379, "Ga 4p": 0.014}}, "gap_eV": {"r²SCAN": 4.109, "HSE06": 5.249, "dielectric-dependent hybrid": 6.594, "that hybrid with spin–orbit coupling": 6.595}, "structure_before_relaxing_A": {"symbols": ["O", "O", "O", "O", "O", "O", "O", "O", "O", "O", "O", "O", "Al", "Al", "Al", "Al", "Al", "Ga", "Ga", "Ga"], "cell": [[5.738, 0.0, 0.0], [-2.903396, 11.732079, 0.0], [0.0, 0.0, 2.942174]], "positions": [[0.15212, 1.935793, 0.0], [2.728206, 2.02965, 0.0], [0.034582, 5.819111, 0.0], [2.800022, 5.912968, 0.0], [0.106397, 9.70243, 0.0], [2.682484, 9.796286, 0.0], [4.25172, 0.046928, 1.471087], [1.558095, 3.83639, 1.471087], [4.134182, 3.930247, 1.471087], [-1.299578, 7.801833, 1.471087], [1.276508, 7.895689, 1.471087], [-1.417117, 11.685151, 1.471087], [2.949113, 3.988907, 0.0], [-0.114509, 7.743172, 0.0], [1.337189, 1.877133, 1.471087], [1.497415, 9.854947, 1.471087], [4.300404, 1.055887, 0.0], [-1.4658, 10.676192, 0.0], [-0.014102, 4.810153, 1.471087], [2.848706, 6.921927, 1.471087]]}, "structure_after_relaxing_A": {"symbols": ["O", "O", "O", "O", "O", "O", "O", "O", "O", "O", "O", "O", "Al", "Al", "Al", "Al", "Al", "Ga", "Ga", "Ga"], "cell": [[5.738, 0.0, 0.0], [-2.903396, 11.732079, 0.0], [0.0, 0.0, 2.928777]], "positions": [[0.155709, 1.867768, 0.0], [2.756322, 2.022642, -0.0], [0.03982, 5.887372, -0.0], [2.799504, 5.834455, -0.0], [0.122601, 9.695217, -0.0], [2.624987, 9.837858, -0.0], [4.255575, 0.064479, 1.464389], [1.565278, 3.779772, 1.464389], [4.099381, 3.931459, 1.464389], [-1.25951, 7.805276, 1.464389], [1.268175, 7.937104, 1.464389], [-1.405768, 11.74053, 1.464389], [2.926244, 3.960744, -0.0], [-0.074768, 7.751242, -0.0], [1.351337, 1.854862, 1.464389], [1.457916, 9.90127, 1.464389], [4.305082, 1.062605, 0.0], [-1.480855, 10.66052, 0.0], [-0.019144, 4.791338, 1.464389], [2.858152, 6.93428, 1.464389]]}}], "superlattice": {"thicknesses_A": {"β-Al₁.₂₅Ga₀.₇₅O₃": 10.3, "β-Ga₂O₃": 10.7}, "atoms_held": [2, 5, 9, 12, 16, 19, 22, 25, 29, 32, 36, 39, 44, 47, 50, 53, 58, 61, 64, 67, 71, 74, 78, 81, 85, 88, 93, 96, 100, 103, 107, 110, 113, 116, 121, 124, 127, 130, 135, 138], "structure_before_relaxing_A": {"symbols": ["O", "O", "O", "O", "O", "O", "O", "O", "O", "O", "O", "O", "O", "O", "O", "O", "O", "O", "O", "O", "O", "O", "O", "O", "O", "O", "O", "O", "O", "O", "O", "O", "O", "O", "O", "O", "O", "O", "O", "O", "O", "O", "Al", "Al", "Al", "Al", "Al", "Al", "Al", "Al", "Al", "Al", "Al", "Al", "Al", "Al", "Al", "Al", "Al", "Al", "Ga", "Ga", "Ga", "Ga", "Ga", "Ga", "Ga", "Ga", "Ga", "Ga", "O", "O", "O", "O", "O", "O", "O", "O", "O", "O", "O", "O", "O", "O", "O", "O", "O", "O", "O", "O", "O", "O", "O", "O", "O", "O", "O", "O", "O", "O", "O", "O", "O", "O", "O", "O", "O", "O", "O", "O", "O", "O", "Ga", "Ga", "Ga", "Ga", "Ga", "Ga", "Ga", "Ga", "Ga", "Ga", "Ga", "Ga", "Ga", "Ga", "Ga", "Ga", "Ga", "Ga", "Ga", "Ga", "Ga", "Ga", "Ga", "Ga", "Ga", "Ga", "Ga", "Ga"], "cell": [[5.738, 0.0, 0.0], [-2.903396, 11.732079, 0.0], [0.0, 0.0, 20.976294]], "positions": [[0.155709, 1.867768, -0.0], [0.155709, 1.867768, 2.928777], [0.155709, 1.867768, 5.857554], [0.155709, 1.867768, 8.786331], [2.756322, 2.022642, 2.928777], [2.756322, 2.022642, 5.857554], [2.756322, 2.022642, 8.786331], [0.03982, 5.887372, -0.0], [0.03982, 5.887372, 2.928777], [0.03982, 5.887372, 5.857554], [0.03982, 5.887372, 8.786331], [2.799504, 5.834455, 2.928777], [2.799504, 5.834455, 5.857554], [2.799504, 5.834455, 8.786331], [0.122601, 9.695217, -0.0], [0.122601, 9.695217, 2.928777], [0.122601, 9.695217, 5.857554], [0.122601, 9.695217, 8.786331], [2.624987, 9.837858, 2.928777], [2.624987, 9.837858, 5.857554], [2.624987, 9.837858, 8.786331], [4.255575, 0.064479, 1.464389], [4.255575, 0.064479, 4.393166], [4.255575, 0.064479, 7.321943], [1.565278, 3.779772, 1.464389], [1.565278, 3.779772, 4.393166], [1.565278, 3.779772, 7.321943], [1.565278, 3.779772, 10.25072], [4.099381, 3.931459, 1.464389], [4.099381, 3.931459, 4.393166], [4.099381, 3.931459, 7.321943], [-1.25951, 7.805276, 1.464389], [-1.25951, 7.805276, 4.393166], [-1.25951, 7.805276, 7.321943], [-1.25951, 7.805276, 10.25072], [1.268175, 7.937104, 1.464389], [1.268175, 7.937104, 4.393166], [1.268175, 7.937104, 7.321943], [1.497628, 0.008451, 1.464389], [1.497628, 0.008451, 4.393166], [1.497628, 0.008451, 7.321943], [1.497628, 0.008451, 10.25072], [2.926244, 3.960744, -0.0], [2.926244, 3.960744, 2.928777], [2.926244, 3.960744, 5.857554], [2.926244, 3.960744, 8.786331], [-0.074768, 7.751242, 2.928777], [-0.074768, 7.751242, 5.857554], [-0.074768, 7.751242, 8.786331], [1.351337, 1.854862, 1.464389], [1.351337, 1.854862, 4.393166], [1.351337, 1.854862, 7.321943], [1.457916, 9.90127, 1.464389], [1.457916, 9.90127, 4.393166], [1.457916, 9.90127, 7.321943], [1.457916, 9.90127, 10.25072], [4.305082, 1.062605, -0.0], [4.305082, 1.062605, 2.928777], [4.305082, 1.062605, 5.857554], [4.305082, 1.062605, 8.786331], [-1.480855, 10.66052, 2.928777], [-1.480855, 10.66052, 5.857554], [-1.480855, 10.66052, 8.786331], [-0.019144, 4.791338, 1.464389], [-0.019144, 4.791338, 4.393166], [-0.019144, 4.791338, 7.321943], [2.858152, 6.93428, 1.464389], [2.858152, 6.93428, 4.393166], [2.858152, 6.93428, 7.321943], [2.858152, 6.93428, 10.25072], [0.144521, 1.948609, 11.782945], [0.144521, 1.948609, 14.847394], [0.144521, 1.948609, 17.911844], [2.720323, 2.024743, 11.782945], [2.720323, 2.024743, 14.847394], [2.720323, 2.024743, 17.911844], [2.720323, 2.024743, 0.0], [0.021279, 5.822645, 11.782945], [0.021279, 5.822645, 14.847394], [0.021279, 5.822645, 17.911844], [2.813325, 5.909434, 11.782945], [2.813325, 5.909434, 14.847394], [2.813325, 5.909434, 17.911844], [2.813325, 5.909434, 0.0], [0.114281, 9.707337, 11.782945], [0.114281, 9.707337, 14.847394], [0.114281, 9.707337, 17.911844], [2.690083, 9.783471, 11.782945], [2.690083, 9.783471, 14.847394], [2.690083, 9.783471, 17.911844], [2.690083, 9.783471, 0.0], [4.265023, 0.043394, 10.25072], [4.265023, 0.043394, 13.31517], [4.265023, 0.043394, 16.37962], [4.265023, 0.043394, 19.444069], [1.565979, 3.841297, 13.31517], [1.565979, 3.841297, 16.37962], [1.565979, 3.841297, 19.444069], [4.141781, 3.917431, 10.25072], [4.141781, 3.917431, 13.31517], [4.141781, 3.917431, 16.37962], [4.141781, 3.917431, 19.444069], [-1.307177, 7.814649, 13.31517], [-1.307177, 7.814649, 16.37962], [-1.307177, 7.814649, 19.444069], [1.268624, 7.890783, 10.25072], [1.268624, 7.890783, 13.31517], [1.268624, 7.890783, 16.37962], [1.268624, 7.890783, 19.444069], [-1.430419, 11.688685, 13.31517], [-1.430419, 11.688685, 16.37962], [-1.430419, 11.688685, 19.444069], [2.953961, 3.995037, 11.782945], [2.953961, 3.995037, 14.847394], [2.953961, 3.995037, 17.911844], [-0.119357, 7.737042, 11.782945], [-0.119357, 7.737042, 14.847394], [-0.119357, 7.737042, 17.911844], [-0.119357, 7.737042, 0.0], [1.332341, 1.871003, 10.25072], [1.332341, 1.871003, 13.31517], [1.332341, 1.871003, 16.37962], [1.332341, 1.871003, 19.444069], [1.502263, 9.861077, 13.31517], [1.502263, 9.861077, 16.37962], [1.502263, 9.861077, 19.444069], [4.296075, 1.054039, 11.782945], [4.296075, 1.054039, 14.847394], [4.296075, 1.054039, 17.911844], [-1.461471, 10.67804, 11.782945], [-1.461471, 10.67804, 14.847394], [-1.461471, 10.67804, 17.911844], [-1.461471, 10.67804, 0.0], [-0.009773, 4.812001, 10.25072], [-0.009773, 4.812001, 13.31517], [-0.009773, 4.812001, 16.37962], [-0.009773, 4.812001, 19.444069], [2.844377, 6.920079, 13.31517], [2.844377, 6.920079, 16.37962], [2.844377, 6.920079, 19.444069]]}, "structure_after_relaxing_A": {"symbols": ["O", "O", "O", "O", "O", "O", "O", "O", "O", "O", "O", "O", "O", "O", "O", "O", "O", "O", "O", "O", "O", "O", "O", "O", "O", "O", "O", "O", "O", "O", "O", "O", "O", "O", "O", "O", "O", "O", "O", "O", "O", "O", "Al", "Al", "Al", "Al", "Al", "Al", "Al", "Al", "Al", "Al", "Al", "Al", "Al", "Al", "Al", "Al", "Al", "Al", "Ga", "Ga", "Ga", "Ga", "Ga", "Ga", "Ga", "Ga", "Ga", "Ga", "O", "O", "O", "O", "O", "O", "O", "O", "O", "O", "O", "O", "O", "O", "O", "O", "O", "O", "O", "O", "O", "O", "O", "O", "O", "O", "O", "O", "O", "O", "O", "O", "O", "O", "O", "O", "O", "O", "O", "O", "O", "O", "Ga", "Ga", "Ga", "Ga", "Ga", "Ga", "Ga", "Ga", "Ga", "Ga", "Ga", "Ga", "Ga", "Ga", "Ga", "Ga", "Ga", "Ga", "Ga", "Ga", "Ga", "Ga", "Ga", "Ga", "Ga", "Ga", "Ga", "Ga"], "cell": [[5.738, 0.0, 0.0], [-2.903396, 11.732079, 0.0], [0.0, 0.0, 20.976294]], "positions": [[0.135797, 1.878067, 0.024742], [0.158617, 1.867418, 2.926971], [0.155709, 1.867768, 5.857554], [0.123371, 1.869653, 8.738772], [2.758918, 2.022162, 2.925257], [2.756322, 2.022642, 5.857554], [2.772047, 2.02845, 8.753602], [0.030845, 5.829363, -0.04591], [0.036536, 5.876867, 2.916838], [0.03982, 5.887372, 5.857554], [0.040978, 5.89434, 8.802255], [2.792515, 5.827641, 2.928034], [2.799504, 5.834455, 5.857554], [2.805052, 5.840931, 8.803416], [0.122611, 9.724344, 0.016313], [0.122403, 9.699768, 2.930279], [0.122601, 9.695217, 5.857554], [0.121078, 9.687223, 8.788673], [2.626603, 9.853, 2.933505], [2.624987, 9.837858, 5.857554], [2.623, 9.82689, 8.788041], [4.258177, 0.064511, 1.457973], [4.255575, 0.064479, 4.393166], [4.248779, 0.051955, 7.311675], [1.56701, 3.781311, 1.455909], [1.565278, 3.779772, 4.393166], [1.566026, 3.783982, 7.319285], [1.570762, 3.83211, 10.225098], [4.087706, 3.939792, 1.45188], [4.099381, 3.931459, 4.393166], [4.099282, 3.946878, 7.319589], [-1.293436, 7.80251, 1.511477], [-1.25951, 7.805276, 4.393166], [-1.258966, 7.801764, 7.319447], [-1.280845, 7.808677, 10.225322], [1.279862, 7.938994, 1.501103], [1.268175, 7.937104, 4.393166], [1.268236, 7.932951, 7.319727], [1.500157, 0.016406, 1.440246], [1.497628, 0.008451, 4.393166], [1.49505, -0.00038, 7.337394], [1.484463, -0.041002, 10.304867], [2.925467, 3.96631, -0.022592], [2.92603, 3.962004, 2.9267], [2.926244, 3.960744, 5.857554], [2.928548, 3.970484, 8.781114], [-0.073288, 7.7468, 2.938189], [-0.074768, 7.751242, 5.857554], [-0.074299, 7.753854, 8.780564], [1.360222, 1.861145, 1.466824], [1.351337, 1.854862, 4.393166], [1.35633, 1.85215, 7.310049], [1.462015, 9.900985, 1.472024], [1.457916, 9.90127, 4.393166], [1.458243, 9.895858, 7.321017], [1.462967, 9.876406, 10.262514], [4.297451, 1.068688, -0.001236], [4.308792, 1.058546, 2.926906], [4.305082, 1.062605, 5.857554], [4.291572, 1.046256, 8.772261], [-1.477361, 10.669007, 2.91505], [-1.480855, 10.66052, 5.857554], [-1.483444, 10.645737, 8.805774], [-0.022928, 4.775398, 1.451729], [-0.019144, 4.791338, 4.393166], [-0.015761, 4.798147, 7.330925], [2.841151, 6.914685, 1.453745], [2.858152, 6.93428, 4.393166], [2.859692, 6.930836, 7.327744], [2.847965, 6.937741, 10.272713], [0.128902, 1.948258, 11.789951], [0.144521, 1.948609, 14.847394], [0.141028, 1.955882, 17.916985], [2.720122, 2.02487, 11.79311], [2.720323, 2.024743, 14.847394], [2.71893, 2.024466, 17.911515], [2.7708, 2.033495, 0.010077], [0.028528, 5.826755, 11.801157], [0.021279, 5.822645, 14.847394], [0.016443, 5.814195, 17.913674], [2.813732, 5.913927, 11.796222], [2.813325, 5.909434, 14.847394], [2.806166, 5.896387, 17.902378], [2.805615, 5.842777, -0.042205], [0.125143, 9.716887, 11.737777], [0.114281, 9.707337, 14.847394], [0.118129, 9.711027, 17.915749], [2.64623, 9.806811, 11.729552], [2.690083, 9.783471, 14.847394], [2.679966, 9.801234, 17.917965], [2.658933, 9.813157, 0.02835], [4.256328, 0.0266, 10.222392], [4.258048, 0.038437, 13.314764], [4.265023, 0.043394, 16.37962], [4.267637, 0.092052, 19.497767], [1.568086, 3.839029, 13.314062], [1.565979, 3.841297, 16.37962], [1.572421, 3.824908, 19.495762], [4.124393, 3.925232, 10.233025], [4.142458, 3.92125, 13.318267], [4.141781, 3.917431, 16.37962], [4.110622, 3.918073, 19.485906], [-1.308437, 7.835664, 13.307622], [-1.307177, 7.814649, 16.37962], [-1.321632, 7.82575, 19.436219], [1.277195, 7.940211, 10.235542], [1.270234, 7.89944, 13.310595], [1.268624, 7.890783, 16.37962], [1.273448, 7.901331, 19.437125], [-1.437742, 11.680033, 13.318851], [-1.430419, 11.688685, 16.37962], [-1.421073, 11.686026, 19.415841], [2.962584, 3.992564, 11.782396], [2.953961, 3.995037, 14.847394], [2.961744, 3.982548, 17.920332], [-0.113519, 7.741765, 11.773272], [-0.119357, 7.737042, 14.847394], [-0.115621, 7.735844, 17.916981], [-0.112149, 7.740815, -0.020181], [1.323025, 1.861102, 10.260945], [1.330039, 1.867792, 13.31133], [1.332341, 1.871003, 16.37962], [1.322906, 1.861213, 19.461533], [1.50563, 9.862491, 13.304872], [1.502263, 9.861077, 16.37962], [1.500321, 9.889115, 19.453191], [4.287041, 1.029706, 11.766221], [4.296075, 1.054039, 14.847394], [4.295477, 1.047442, 17.925228], [-1.477905, 10.652757, 11.801609], [-1.461471, 10.67804, 14.847394], [-1.460407, 10.670145, 17.897569], [-1.474732, 10.677205, -0.035953], [-0.01532, 4.80981, 10.277031], [-0.005924, 4.805651, 13.322619], [-0.009773, 4.812001, 16.37962], [-0.021313, 4.783591, 19.432637], [2.847913, 6.924874, 13.321434], [2.844377, 6.920079, 16.37962], [2.83873, 6.900165, 19.436693]]}}, "run_times": ["r²SCAN relaxation of a strained layer in the DFT code (20 atoms): 20 s on 16 vCPUs (AMD EPYC).", "r²SCAN bands and permittivity of a strained layer in the DFT code (20 atoms): 316 s on 16 vCPUs (AMD EPYC).", "r²SCAN, HSE06, dielectric-dependent hybrid and spin–orbit levels of a strained layer in the DFT code (20 atoms): 64 s on 16 vCPUs (AMD EPYC).", "r²SCAN relaxation of a strained layer in the DFT code (20 atoms): 21 s on 16 vCPUs (AMD EPYC).", "r²SCAN bands and permittivity of a strained layer in the DFT code (20 atoms): 67 s on 16 vCPUs (AMD EPYC).", "r²SCAN, HSE06, dielectric-dependent hybrid and spin–orbit levels of a strained layer in the DFT code (20 atoms): 53 s on 16 vCPUs (AMD EPYC).", "r²SCAN relaxation of the superlattice (140 atoms): 86 s on 16 vCPUs (AMD EPYC)."]}